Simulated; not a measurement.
{"formula": "CaMn2F10", "space_group": "C2", "property": "effective masses", "method": {"name": "r²SCAN+U without spin–orbit coupling or phonons, as the bare bands' conductivity masses, averaged over each edge's carriers at 300 K", "program": "The DFT code and BoltzTraP2 26.3.1"}, "notes": ["A carrier's mass is the harmonic mean over directions.", "The distance to the next band is the least at one k-point, among the states within 0.1 eV of the edge.", "The moments are held in their order, which a real crystal may have lost at 300 K. Another order, even of nearly the same energy, can halve or double a heavy mass.", "Values are capped at 50 mₑ. A heavier mass is only rough, and the interpolation's noise can make it far too light.", "These masses can depend strongly on the U, and with the same U two codes differed by a quarter in one of our tests. Real carriers in such a crystal may hop as small polarons, which are left out.", "Coordinates of k are in the reciprocal axes of the conventional cell.", "The remaining notes are on the crystal's structure and ground state.", "In our tests on five chlorides and bromides, the gap in r²SCAN with a U was up to 1.5 eV too narrow. We have tested no fluoride, whose gap may be several eV too narrow.", "r²SCAN+U can choose the wrong magnetic order, or give one to a crystal that really has none."], "caution": "Some of these results are doubtful; see the notes after them.", "values": {"electron_mass_mₑ": 1.7, "electron_masses_by_direction_mₑ": {"along c": 0.59, "along b": 24, "normal to the bc plane": "over 50"}, "electron_density_of_states_mass_mₑ": 7.3, "effective_density_of_conduction_states_at_300_K_per_cm3": 5e+20, "conduction_bottom_at": "Γ", "distance_to_the_next_conduction_band_of_its_spin_eV": 1.5, "hole_mass_mₑ": 28, "hole_masses_by_direction_mₑ": {"at 2° from a": 15, "along b": 25, "at 2° from the normal to the ab plane": "over 50"}, "hole_density_of_states_mass_mₑ": 19, "effective_density_of_valence_states_at_300_K_per_cm3": 2e+21, "valence_top_at": "zone-boundary point k = (1, 0, −0.5)", "distance_to_the_next_valence_band_of_its_spin_eV": 0.06}, "structure": {"cell": {"a": 8.849, "b": 6.466, "c": 7.251, "beta": 115.26}, "sites": [["Ca", "2a", 0, 0, 0], ["Mn", "4c", 0.0044, 0.462, 0.2548], ["F", "2a", 0, 0.3879, 0], ["F", "2b", 0, 0.5321, 0.5], ["F", "4c", 0.0241, 0.1902, 0.7284], ["F", "4c", 0.0261, 0.7312, 0.2094], ["F", "4c", 0.219, 0.4306, 0.3701], ["F", "4c", 0.2219, 0.4958, 0.8725]], "relaxed_in": "r²SCAN+U (U = 1.7 eV on Mn)", "starting_structure": "a calculated one from the Materials Project"}, "ground_state": {"method": "r²SCAN+U", "program": "dft", "energy_above_hull_meV_per_atom": 52, "magnetic_order": "antiferromagnetic", "kind_of_order_is_decided_in_this_method": false}, "notes_on_the_results": {"notes": ["Electrons, whose edge lies at Γ: 0.59 mₑ along c, 23.8 along b and 260 normal to the bc plane, with a harmonic mean of 1.72. Their density-of-states mass, with all bands and valleys, is 7.32 mₑ. At the edge's own wavevector, the next band of its spin lies 1.66 eV higher. Among the states within 0.1 eV of the edge, that vertical distance falls to about 1.50 eV.", "Holes, whose edge lies at the zone-boundary point k = (1, 0, −0.5): 15.3 mₑ at 2° from a, 25.0 along b and 350 at 2° from the normal to the ab plane, with a harmonic mean of 27.7. Their density-of-states mass, with all bands and valleys, is 18.8 mₑ. At the edge's own wavevector, the next band of its spin lies 0.19 eV lower. Among the states within 0.1 eV of the edge, that vertical distance falls to about 0.06 eV.", "The gap of these bands, 2.39 eV, is well under HSE06's, 4.02, but HSE06 can overstate the gaps of such compounds, so either may be the nearer.", "The remaining notes are on the crystal's structure and ground state.", "The crystal lies 52 meV per atom above another structure of this formula, one built by analogy with a form of CaFe₂F₁₀, in space group Pban.", "The magnetic order is undecided, since the lowest states are too close to rank with confidence.", "The gap depends on the order: in r²SCAN+U and on the same k-points, another state, with a net moment of 6.0 μB per formula unit, has a gap that is 0.60 eV narrower."], "on_the_method": {"known_error": "We have no test on magnets or on bands as narrow as its holes', whose masses depend strongly on the functional and the U, and whose real carriers often hop as small polarons."}}, "run_times": {"this_property": ["r²SCAN+U single point with band energies, 5 runs (13 atoms, 245 k-points, spin-polarised): from 35 s (bands at 274 k-points) to 60 s (bands at 320 k-points) on 16 vCPUs (AMD EPYC), summing to 4.0 min.", "BoltzTraP2, band interpolation and Boltzmann transport (13 atoms, 10 bands, 676 irreducible k-points): 18 s on 4 vCPUs (Intel Xeon).", "Together these used 66 vCPU-minutes."]}}